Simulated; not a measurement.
{"formula": "RbNaAg2Br4", "space_group": "I222", "property": "orbital make-up of the electronic states", "method": {"name": "r²SCAN+rVV10, with Löwdin's projections of the states", "program": "our DFT code", "known_error": "In our tests on 61 crystals, our DFT code and VASP agreed within 0.05 eV on a centre and 1 point on a share nine times in ten, but another choice of orbitals often changes a share by 10 to 60% of itself, and typically moves a centre by 0.1 eV, or by 0.3 for an early metal's d and 0.7 for a metal's p."}, "notes": ["Our DFT code projects the states on free atoms' orbitals, made orthogonal by Löwdin's method, and our own script averages over energy, so counts and shares are approximate.", "A shell's centre is the mean energy of the middle 80% of its filled states, over all its element's atoms, and its marks are the means around their 10% and 90% points. Its count includes its share of the bonds, so a formally empty shell has one too.", "Energies are from the valence-band top, and states are counted down to −12 eV, or −17 for Rb 4p and Br 4p. A shell may have gaps between its marks, so its centre is a mean and needn't be a level. Weight in a distant band can pull a mark far out, and the centre too.", "The shares of the highest filled and the lowest empty state are means over any states that are degenerate with them. Those within 0.3 eV can differ, since a flatter band nearby can outweigh that state.", "These states are calculated without spin–orbit coupling, which would split Br 4p and Rb 4p.", "The remaining notes are on the crystal's structure and ground state.", "r²SCAN+rVV10 puts Cu's and Ag's filled d levels too high, so such a compound's gap is typically 1 to 2 eV too narrow, and can close."], "caution": "Some of these results are doubtful; see the notes after them.", "values": {"filled_shells": {"Rb 4p": {"electrons_per_atom": 6.0, "centre_eV": -10.3, "lower_mark_eV": -10.4, "upper_mark_eV": -10.2}, "Ag 4d": {"electrons_per_atom": 9.9, "centre_eV": -3.14, "lower_mark_eV": -4.3, "upper_mark_eV": -1.7}, "Br 4p": {"electrons_per_atom": 5.6, "centre_eV": -2.59, "lower_mark_eV": -4.3, "upper_mark_eV": -1.5}}, "shares_within_0.3_eV_of_the_valence_band_top_percent": {"Br 4p": 56, "Ag 4d": 38, "the rest": 6}, "shares_within_0.3_eV_of_the_conduction_band_bottom_percent": {"Br 4p": 22, "Ag 4d": 8, "the rest": 69}, "shares_of_the_highest_filled_state_percent": {"Br 4p": 57, "Ag 4d": 38, "the rest": 5}, "shares_of_the_lowest_empty_state_percent": {"Br 4p": 20, "Ag 4d": 10, "the rest": 70}}, "structure": {"cell": {"a": 7.434, "b": 7.842, "c": 8.31}, "sites": [["Rb", "2a", 0, 0, 0], ["Na", "2c", 0, 0, 0.5], ["Ag", "4j", 0, 0.5, 0.1752], ["Br", "8k", 0.2338, 0.2036, 0.3156]], "relaxed_in": "r²SCAN+rVV10", "starting_structure": "a calculated one from the Alexandria database"}, "ground_state": {"method": "r²SCAN+rVV10", "program": "our DFT code", "energy_above_hull_meV_per_atom": 57, "magnetic_order": "none"}, "notes_on_the_results": {"notes": ["The highest energy at which Rb 4p holds most of the states is −10.23 eV, and the next band begins 5.15 eV above that.", "The rest of the states lies in shells that aren't named, such as most elements' outer s, or in no orbital, as between the atoms. At the conduction-band bottom it is so large that the named shells are a poor description. Most metals' empty p shells aren't projected on, so their neighbours' counts and shares take in part of that weight."]}, "run_times": {"this_property": ["Our DFT code, r²SCAN+rVV10 single point with density of states (8 atoms, 5×5×5 k-mesh, 11×11×11 k-mesh for the density of states): 47 s on 16 vCPUs (Intel Xeon)."]}}